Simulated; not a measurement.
{"material": "amorphous SiO₂/largely crystalline HfO₂ with an oxide layer of 75% Mg and 25% Y", "family": "dipole layers between amorphous silica and largely crystalline hafnia", "design": {"dopant": "Mg", "codopant": "Y", "share": 25}, "added_cations_1e14_per_cm2": {"Mg": 5.44, "Y": 1.81}, "method": "Learned potentials made this structure. NEP89 quenched the two films, and PET-MAD relaxed them, and then, with every mass set to 25 u, melted the middle of the stack at 5000 K, held it at 3200 K for 4.5 ps, cooled it to 1400 K in 9 ps and then to 100 K, and relaxed it. r²SCAN at 500 eV (PAW, Γ point, dipole correction) then relaxed it for up to 12 steps, towards 0.12 eV/Å. Atoms tagged 0 stayed where the potentials put them, and those tagged 2 moved as one body. The undoped stacks' and crystalline oxides' values were calculated beforehand in the DFT code, with the same PAW files. A threshold shift is the vacuum step of a blank, which is the same stack with a layer of HfO₂, less this stack's.", "check_against_measurements": "This method missed its check: for six elements, differences between mean shifts were 0.32 V off, where 0.25 was allowed and predicting no change gives 0.44. That supports a large change's direction, and not its size. The other quantities are unchecked. Measured with Y alone, in other stacks: −0.14 V for 0.1 nm of its oxide, and −0.22 V for 0.7 nm (Zheng et al., IEEE Transactions on Electron Devices, 2022).", "limits": "There is no silicon channel, gate metal or fixed charge, and the layer was put at the interface by hand. The potentials have no explicit long-range electrostatics. PET-MAD's energies favour large dipoles more than r²SCAN's do, so it probably exaggerates differences between layers. The slab's free faces can set its gap. The melt's height is fixed by an assumed volume for each oxide, which the added thickness mostly repeats.", "note": "This is one small glass. Its step scatters from glass to glass by 0.6 to 1.2 V, depending on the layer, so only the mean of many is a prediction. A state's shares are as the DFT code divides it among the atoms, and another division would give other shares.", "zero_of_the_shifts": "The blank only adds HfO₂ to HfO₂, which should shift nothing, yet its vacuum step lies 0.26 ± 0.05 V from that of the stack with no layer, for an unknown cause. So the zero of these shifts is unsure by about that much, and those from the blank were mostly more negative than the measured ones.", "threshold_shift_of_all_cells_V": {"mean": -0.3, "standard_error": 0.068, "cells": 128, "mean_from_the_stack_with_no_layer": -0.035}, "r2SCAN": {"vacuum_step_hafnia_less_silica_eV": -1.88, "slab_gap_eV": 3.162, "highest_filled_state_shares": {"Si": 0.03, "O": 0.95, "Hf": 0.01, "Mg": 0.01, "Y": 0.0}, "lowest_empty_state_shares": {"Si": 0.0, "O": 0.43, "Hf": 0.56, "Mg": 0.01, "Y": 0.0}, "threshold_shift_V": -0.037, "largest_force_left_eV_per_angstrom": 0.109, "dopants": {"Mg": {"effective_coordination_number": 3.97, "oxygen_bond_angstrom": 2.017, "share_of_its_oxygens_on_Si": 0.71, "share_of_its_oxygens_on_Hf": 0.46}, "Y": {"effective_coordination_number": 5.13, "oxygen_bond_angstrom": 2.255, "share_of_its_oxygens_on_Si": 0.75, "share_of_its_oxygens_on_Hf": 0.25}}, "Si_O_Si_bridges": 38, "oxygens_on_one_Si": 21, "O_O_bonds": 0}, "structure_from_the_learned_potentials": {"cell_angstrom": [10.5, 10.5, 28.0], "elements": "Si Si O O Si O Si O O O O O Si O O O Si O O O O Si O O Si O O O O O Si O O O O O O Si O O Si O O O Si O O O O O O Si O Si O O O Si O Si Si O Si Si Si Si Si O Si O Si O O O O Hf O Hf O O Hf O O Hf Hf Hf O Hf Hf O Hf O O O O O O O O Hf Hf O O O Hf Hf O Hf O O O O O Hf O O Hf Hf O O O Hf O O O O O Hf O O O Hf Hf O O O O Hf Hf Hf O O O O Mg Mg O O Mg O O Y Y Mg O O Mg O O Mg O", "tags": "11101100101010010100111100111001100011101110011100100000011110100000011022212222111112112111122221212221221222112112221111211121112221221121212111111111111111111", "positions_angstrom": [[2.078, 5.94, 15.919], [7.878, 4.468, 12.563], [9.727, 7.455, 9.974], [8.092, 8.083, 7.758], [0.257, 3.056, 9.07], [10.234, 8.931, 12.521], [3.524, 4.917, 7.783], [3.116, 3.634, 6.839], [1.942, 8.674, 10.131], [4.098, 6.416, 5.292], [3.49, 0.185, 10.769], [0.769, 2.7, 5.862], [9.103, 9.952, 13.108], [2.774, 8.664, 6.262], [2.64, 6.227, 7.424], [8.85, 0.636, 11.988], [5.498, 5.743, 5.924], [0.512, 4.552, 9.535], [1.29, 6.825, 5.336], [4.812, 10.078, 5.856], [4.479, 8.307, 9.989], [4.959, 0.887, 10.91], [6.033, 4.881, 10.184], [2.439, 2.222, 14.266], [6.309, 0.128, 6.05], [5.06, 5.32, 7.43], [5.29, 7.76, 12.545], [1.53, 7.542, 15.83], [3.284, 4.772, 9.358], [6.863, 2.955, 7.493], [2.055, 2.389, 6.819], [5.265, 1.764, 9.511], [3.7, 4.927, 12.363], [10.346, 6.828, 7.677], [1.585, 2.335, 8.377], [8.13, 5.674, 8.771], [9.492, 0.048, 14.57], [8.718, 1.844, 10.924], [5.928, 10.06, 11.208], [6.619, 6.899, 5.868], [1.244, 3.252, 14.408], [10.188, 2.165, 10.303], [6.939, 7.524, 10.465], [3.594, 10.123, 8.291], [2.75, 7.057, 6.031], [6.311, 4.736, 12.923], [7.778, 1.548, 9.621], [4.881, 2.053, 12.019], [6.418, 1.572, 5.291], [9.166, 7.465, 5.436], [8.066, 3.088, 11.731], [3.431, 10.082, 6.684], [10.021, 4.987, 5.925], [7.791, 7.989, 6.15], [2.642, 0.963, 6.321], [6.151, 4.342, 5.316], [6.517, 0.387, 7.635], [2.236, 5.441, 12.852], [1.02, 5.829, 17.361], [3.295, 9.425, 9.743], [2.449, 8.923, 15.496], [9.66, 3.036, 7.846], [7.23, 5.852, 10.16], [9.029, 7.041, 8.597], [10.364, 6.546, 6.066], [6.956, 3.012, 5.86], [6.589, 1.735, 8.52], [8.534, 3.008, 5.464], [9.867, 3.431, 6.271], [8.686, 4.569, 13.898], [5.665, 8.393, 11.1], [7.341, 9.453, 5.597], [6.027, 7.416, 22.703], [8.42, 9.164, 20.696], [3.22, 0.415, 22.651], [5.284, 3.927, 17.238], [5.698, 2.165, 20.892], [9.836, 0.412, 21.181], [6.027, 0.416, 22.704], [3.17, 9.166, 20.694], [4.992, 5.803, 13.874], [7.792, 8.974, 13.159], [9.202, 2.189, 17.104], [2.722, 2.114, 18.548], [0.234, 3.859, 17.474], [7.171, 9.164, 22.281], [3.49, 5.871, 16.854], [7.938, 2.393, 18.621], [4.585, 7.415, 21.177], [1.179, 4.245, 13.105], [2.858, 9.32, 18.636], [1.697, 3.932, 18.894], [5.44, 0.319, 15.096], [5.698, 5.664, 20.891], [3.169, 2.166, 20.694], [0.778, 0.412, 22.707], [3.169, 5.668, 20.694], [8.253, 5.7, 11.497], [8.468, 3.916, 22.655], [8.002, 5.651, 18.502], [1.923, 5.662, 22.282], [6.027, 3.916, 22.705], [0.448, 9.164, 20.894], [6.467, 9.18, 17.073], [7.172, 5.664, 22.282], [1.923, 2.163, 22.282], [8.989, 4.917, 16.879], [7.172, 2.164, 22.282], [0.777, 3.913, 22.709], [3.218, 3.915, 22.65], [6.325, 5.643, 17.083], [4.233, 7.389, 18.979], [8.419, 2.166, 20.697], [5.373, 7.432, 17.19], [9.574, 9.6, 17.399], [3.219, 7.416, 22.653], [9.835, 7.413, 21.182], [4.586, 3.916, 21.177], [4.413, 0.301, 18.885], [9.472, 3.882, 19.126], [6.82, 3.99, 18.882], [2.622, 5.848, 18.742], [0.447, 5.663, 20.895], [4.071, 2.097, 16.986], [1.706, 7.713, 18.836], [9.37, 7.34, 18.927], [0.447, 2.163, 20.897], [5.591, 0.569, 17.104], [4.176, 4.019, 18.936], [1.771, 0.379, 19.024], [0.779, 7.413, 22.706], [1.924, 9.162, 22.281], [9.835, 3.913, 21.182], [4.927, 4.162, 15.165], [8.468, 7.415, 22.656], [8.468, 0.414, 22.654], [6.884, 7.378, 18.695], [7.999, 9.054, 18.531], [4.587, 0.416, 21.179], [10.399, 0.684, 16.202], [5.698, 9.166, 20.891], [7.276, 0.49, 18.7], [8.419, 5.667, 20.697], [5.494, 7.309, 15.126], [8.693, 3.55, 15.441], [0.228, 7.771, 17.541], [6.601, 2.359, 16.925], [1.217, 2.096, 17.195], [1.637, 8.621, 12.292], [3.689, 8.863, 16.678], [1.55, 10.04, 16.254], [1.4, 6.436, 9.687], [4.513, 2.152, 14.226], [4.509, 3.984, 10.79], [2.716, 9.062, 13.949], [10.387, 2.566, 14.938], [8.82, 7.698, 11.729], [1.483, 4.381, 15.642], [1.648, 6.611, 11.938], [6.012, 8.978, 14.087], [2.797, 6.017, 14.337]]}, "structure_after_r2SCAN": {"cell_angstrom": [10.5, 10.5, 28.0], "elements": "Si Si O O Si O Si O O O O O Si O O O Si O O O O Si O O Si O O O O O Si O O O O O O Si O O Si O O O Si O O O O O O Si O Si O O O Si O Si Si O Si Si Si Si Si O Si O Si O O O O Hf O Hf O O Hf O O Hf Hf Hf O Hf Hf O Hf O O O O O O O O Hf Hf O O O Hf Hf O Hf O O O O O Hf O O Hf Hf O O O Hf O O O O O Hf O O O Hf Hf O O O O Hf Hf Hf O O O O Mg Mg O O Mg O O Y Y Mg O O Mg O O Mg O", "tags": "11101100101010010100111100111001100011101110011100100000011110100000011022212222111112112111122221212221221222112112221111211121112221221121212111111111111111111", "positions_angstrom": [[2.086, 5.881, 15.652], [7.958, 4.456, 12.49], [9.745, 7.456, 9.954], [8.092, 8.083, 7.758], [0.261, 3.047, 9.062], [10.258, 8.869, 12.41], [3.524, 4.917, 7.783], [3.116, 3.634, 6.839], [1.908, 8.678, 10.056], [4.098, 6.416, 5.292], [3.5, 0.131, 10.76], [0.769, 2.7, 5.862], [9.136, 9.881, 12.994], [2.774, 8.664, 6.262], [2.64, 6.227, 7.424], [8.845, 0.583, 11.924], [5.498, 5.743, 5.924], [0.499, 4.541, 9.537], [1.29, 6.825, 5.336], [4.812, 10.078, 5.856], [4.44, 8.258, 9.897], [4.97, 0.834, 10.857], [6.05, 4.796, 10.148], [2.35, 2.095, 14.024], [6.309, 0.128, 6.05], [5.06, 5.32, 7.43], [5.275, 7.698, 12.407], [1.548, 7.486, 15.546], [3.269, 4.749, 9.342], [6.863, 2.955, 7.493], [2.055, 2.389, 6.819], [5.24, 1.767, 9.479], [3.732, 4.841, 12.177], [10.346, 6.828, 7.677], [1.585, 2.335, 8.377], [8.13, 5.674, 8.771], [9.584, -0.04, 14.44], [8.746, 1.809, 10.883], [5.94, 10.002, 11.094], [6.619, 6.899, 5.868], [1.203, 3.182, 14.15], [10.215, 2.109, 10.27], [6.912, 7.472, 10.368], [3.594, 10.123, 8.291], [2.75, 7.057, 6.031], [6.399, 4.695, 12.868], [7.766, 1.532, 9.616], [4.922, 1.99, 11.966], [6.418, 1.572, 5.291], [9.166, 7.465, 5.436], [8.135, 3.058, 11.698], [3.431, 10.082, 6.684], [10.021, 4.987, 5.925], [7.791, 7.989, 6.15], [2.642, 0.963, 6.321], [6.151, 4.342, 5.316], [6.517, 0.387, 7.635], [2.266, 5.364, 12.632], [1.002, 5.784, 17.067], [3.275, 9.403, 9.704], [2.504, 8.844, 15.297], [9.66, 3.036, 7.846], [7.206, 5.812, 10.116], [9.029, 7.041, 8.597], [10.364, 6.546, 6.066], [6.956, 3.012, 5.86], [6.589, 1.735, 8.52], [8.534, 3.008, 5.464], [9.867, 3.431, 6.271], [8.805, 4.589, 13.795], [5.65, 8.346, 10.973], [7.341, 9.453, 5.597], [6.077, 7.365, 22.385], [8.469, 9.114, 20.377], [3.269, 0.364, 22.332], [5.358, 3.876, 16.955], [5.748, 2.115, 20.574], [9.886, 0.361, 20.863], [6.076, 0.365, 22.385], [3.22, 9.115, 20.375], [5.009, 5.765, 13.656], [7.83, 8.898, 13.062], [9.344, 2.029, 16.945], [2.805, 2.103, 18.243], [0.279, 3.779, 17.155], [7.221, 9.114, 21.962], [3.485, 5.825, 16.596], [7.995, 2.358, 18.345], [4.635, 7.364, 20.858], [1.197, 4.168, 12.845], [2.833, 9.325, 18.299], [1.73, 3.888, 18.581], [5.486, 0.245, 14.862], [5.748, 5.614, 20.573], [3.219, 2.116, 20.376], [0.827, 0.361, 22.388], [3.219, 5.618, 20.376], [8.267, 5.684, 11.422], [8.517, 3.865, 22.337], [8.037, 5.591, 18.214], [1.972, 5.612, 21.963], [6.076, 3.866, 22.386], [0.497, 9.113, 20.575], [6.538, 9.115, 16.783], [7.222, 5.614, 21.963], [1.972, 2.112, 21.963], [8.978, 4.756, 16.622], [7.221, 2.113, 21.963], [0.827, 3.862, 22.391], [3.268, 3.864, 22.331], [6.378, 5.594, 16.823], [4.247, 7.315, 18.697], [8.469, 2.115, 20.378], [5.417, 7.379, 16.95], [9.643, 9.564, 17.182], [3.269, 7.365, 22.334], [9.885, 7.362, 20.863], [4.636, 3.865, 20.859], [4.447, 0.236, 18.556], [9.522, 3.837, 18.838], [6.85, 3.927, 18.617], [2.611, 5.834, 18.452], [0.497, 5.612, 20.576], [4.19, 2.031, 16.673], [1.716, 7.691, 18.539], [9.4, 7.272, 18.599], [0.496, 2.113, 20.578], [5.708, 0.522, 16.834], [4.215, 3.914, 18.633], [1.8, 0.404, 18.774], [0.829, 7.362, 22.388], [1.974, 9.111, 21.962], [9.885, 3.862, 20.864], [4.886, 4.116, 14.955], [8.518, 7.365, 22.338], [8.518, 0.363, 22.336], [6.915, 7.327, 18.457], [8.034, 8.998, 18.246], [4.636, 0.366, 20.86], [10.522, 0.619, 16.022], [5.747, 9.115, 20.572], [7.305, 0.452, 18.396], [8.469, 5.616, 20.378], [5.531, 7.235, 14.916], [8.608, 3.395, 15.226], [0.252, 7.736, 17.229], [6.744, 2.351, 16.556], [1.368, 2.066, 16.834], [1.643, 8.592, 12.144], [3.771, 8.746, 16.406], [1.664, 9.89, 16.243], [1.389, 6.432, 9.586], [4.434, 2.076, 14.119], [4.52, 3.845, 10.645], [2.714, 9.108, 13.763], [10.35, 2.525, 14.732], [8.847, 7.629, 11.688], [1.494, 4.324, 15.362], [1.676, 6.578, 11.787], [6.034, 8.929, 13.933], [2.811, 5.964, 14.104]]}, "run_times": ["melt and quench of 2 cells with the learned potential PET-MAD, 64 runs (161 atoms): 2,203 to 5,291 s each on 4 vCPUs (AMD EPYC, Intel Xeon).", "r²SCAN relaxation, 128 runs (161 atoms): 107 to 1,640 s each on 16 vCPUs (AMD EPYC, Intel Xeon).", "HSE06 single point, 4 runs (161 atoms): 355 to 599 s each on 16 vCPUs (AMD EPYC)."]}